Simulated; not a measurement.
{"formula": "TlBiS2", "space_group": "R-3m", "property": "Seebeck coefficient against doping and temperature", "of": {"carriers": "electrons"}, "method": {"name": "Boltzmann equation at a constant relaxation time, on r²SCAN's bands with spin–orbit coupling and without rVV10", "program": "The DFT code and BoltzTraP2 26.3.1", "known_error": "In our tests on six undoped semimetals at 300 K, it had the wrong sign in four, and missed the measured coefficients by 9 to 177 μV/K. In later tests with the DFT code on ScAs and WSi₂, whose bands overlap by over 1 eV, it had the right signs, and missed their small coefficients by up to 7 μV/K. In our tests on 18 doped crystals with gaps under 1 eV in r²SCAN, it missed 76 measured coefficients by 24 μV/K in the median, and nine in ten by under 100."}, "notes": ["BoltzTraP2 interpolated the bands from 150 k-points that symmetry leaves distinct, and misses further points near the edges by about 1 meV.", "The undoped values hang on the gap, and the coefficient above all on the assumption that electrons and holes have the same relaxation time.", "Each mass is that of one parabolic band with as many electrons and the same conductivity or Seebeck coefficient. Those are of the electrons alone, and count the undoped crystal's own among them.", "The values without an axis are for grains of all orientations side by side.", "While one sign of carrier conducts, the coefficient depends on how the relaxation time changes with energy, and not on its length. The second set of values has scattering in proportion to the density of states, which in doped crystals missed measurements by more, nearly always falling short, and sometimes had the wrong sign.", "Doping only moves the Fermi level in the static crystal's bands, which is crude at 10²¹ per cm³. Phonon drag and polarons are left out, and whether the crystal can be so doped or so heated isn't calculated.", "The remaining notes are on the crystal's structure and ground state.", "The ground state's two gaps alone don't show whether spin–orbit coupling has inverted the bands.", "Without spin–orbit coupling, the gap in r²SCAN+rVV10 of a compound of Pb, Bi or Po can be far wider than the real one, as it is in PbTe and Bi₂Te₃.", "With spin–orbit coupling a gap in r²SCAN+rVV10 is usually too narrow, unless the bands are inverted, so it needn't be nearer the real one than the gap without."], "caution": "Some of these results are doubtful; see the notes after them.", "values": {"net_doping_per_cm3": [1e+18, 1e+19, 1e+20, 1e+21], "seebeck_coefficient_microvolt_per_K": {"300 K": [-210, -105, -67, null], "600 K": [-124, -212, -125, null], "900 K": [-61, -191, -174, null]}, "seebeck_coefficient_with_scattering_by_density_of_states_microvolt_per_K": {"300 K": [-122, -21, -18, null], "600 K": [-66, -68, -26, null], "900 K": [-40, -67, -40, null]}, "seebeck_coefficient_by_axis_microvolt_per_K": {"a": {"300 K": [-214, -106, -65, null], "600 K": [-129, -211, -122, null], "900 K": [-65, -191, -172, null]}, "c": {"300 K": [-199, -101, -73, null], "600 K": [-110, -218, -132, null], "900 K": [-48, -190, -180, null]}}, "conductivity_over_relaxation_time_1e18_per_ohm_m_s": {"300 K": [0.21, 1.5, 11, null], "600 K": [0.41, 1.4, 11, null], "900 K": [1.3, 1.7, 10, null]}, "conductivity_over_relaxation_time_by_axis_1e18_per_ohm_m_s": {"a": {"300 K": [0.23, 1.7, 12, null], "600 K": [0.45, 1.5, 12, null], "900 K": [1.4, 1.9, 11, null]}, "c": {"300 K": [0.17, 1.1, 9.4, null], "600 K": [0.32, 1.1, 8.9, null], "900 K": [1.0, 1.4, 8.3, null]}}, "undoped_seebeck_coefficient_microvolt_per_K": {"300 K": -26, "600 K": -38, "900 K": -39}, "undoped_seebeck_coefficient_with_scattering_by_density_of_states_microvolt_per_K": {"300 K": -43, "600 K": -35, "900 K": -35}, "undoped_seebeck_coefficient_by_axis_microvolt_per_K": {"a": {"300 K": -37, "600 K": -43, "900 K": -44}, "c": {"300 K": 0, "600 K": -22, "900 K": -25}}, "undoped_conductivity_over_relaxation_time_1e18_per_ohm_m_s": {"300 K": 0.043, "600 K": 0.37, "900 K": 1.3}, "undoped_conductivity_over_relaxation_time_by_axis_1e18_per_ohm_m_s": {"a": {"300 K": 0.046, "600 K": 0.41, "900 K": 1.4}, "c": {"300 K": 0.038, "600 K": 0.3, "900 K": 1.0}}, "undoped_carriers_of_each_sign_per_cm3": {"300 K": 1e+17, "600 K": 1.4e+18, "900 K": 6.1e+18}, "fermi_level_above_the_conduction_band_bottom_eV": {"300 K": [0.02, 0.12, 0.29, null], "600 K": [-0.03, 0.07, 0.27, null], "900 K": [-0.03, 0.02, 0.23, null]}, "conductivity_mass_in_electron_masses": {"300 K": [0.14, 0.19, 0.25, null], "600 K": [0.19, 0.21, 0.26, null], "900 K": [0.24, 0.24, 0.28, null]}, "seebeck_mass_in_electron_masses": {"300 K": [0.11, 0.18, 0.5, null], "600 K": [0.21, 0.27, 0.51, null], "900 K": [0.37, 0.39, 0.56, null]}, "highest_power_factor_over_relaxation_time_1e10_W_per_m_K2_s": {"300 K": 5.2, "600 K": 20, "900 K": 42}, "doping_at_that_power_factor_per_cm3": {"300 K": 1e+20, "600 K": 6e+20, "900 K": 6e+20}, "seebeck_coefficient_at_that_power_factor_microvolt_per_K": {"300 K": -63, "600 K": -66, "900 K": -94}, "with_a_coefficient_of_at_least_100_microvolt_per_K": {"highest_power_factor_over_relaxation_time_1e10_W_per_m_K2_s": {"300 K": 1.9, "600 K": 18, "900 K": 41}, "doping_at_that_power_factor_per_cm3": {"300 K": 1e+19, "600 K": 2e+20, "900 K": 5e+20}, "seebeck_coefficient_at_that_power_factor_microvolt_per_K": {"300 K": -100, "600 K": -101, "900 K": -100}}, "gap_of_these_bands_eV": 0.11}, "structure": {"cell": {"a": 4.095, "c": 22.098}, "sites": [["Tl", "3a", 0, 0, 0], ["Bi", "3b", 0, 0, 0.5], ["S", "6c", 0, 0, 0.2376]], "relaxed_in": "r²SCAN+rVV10", "starting_structure": "a measured one from the Crystallography Open Database"}, "ground_state": {"method": "r²SCAN+rVV10", "program": "dft", "energy_above_hull_meV_per_atom": 0, "magnetic_order": "none"}, "notes_on_the_results": {"notes": ["The undoped crystal's own electrons and holes change the coefficient by 10 μV/K or more up to 10¹⁹ per cm³ at 600 K and up to 10¹⁹ at 900 K, and the second set's often at heavier doping and lower temperature too. Those values hang on the gap, and on giving electrons and holes the same relaxation time. r²SCAN usually makes a gap too narrow. HSE06 gives these bands a gap of 0.27 eV.", "The bands have a gap of 0.11 eV, against a gap of 0.64 eV without spin–orbit coupling. A narrow gap or an overlap can change much with the method, and these results with it.", "Within 0.3 eV of their bottom, the conduction bands have minima at Γ (one valley) and at the zone-boundary point k = (0, 0.5, 1) (3 valleys, 0.19 eV higher). Here k is in the reciprocal axes of the conventional cell. Valleys with a barrier of under 15 meV between them count as one.", "A null Seebeck coefficient at one doping is where the Fermi level would lie over 0.5 eV beyond the gap, which wasn't calculated.", "The highest power factor is sought among the dopings of 10¹⁷ to 10²¹ per cm³ that give the coefficient the carriers' own sign, and leave the Fermi level within 0.5 eV of the gap. At 600 and 900 K it is still rising at one of those limits. At 300, 600 and 900 K its coefficient is under 100 μV/K in size, so the carriers' own conduction of heat would leave a poor thermoelectric."]}, "run_times": {"this_property": ["r²SCAN single point, 2 runs (4 atoms): 3 s (100 k-points) and 3 s (392 k-points) on 4 vCPUs (AMD EPYC).", "r²SCAN single point with band energies, 2 runs (4 atoms, 256 k-points): 3 s (bands at 14 k-points) and 5 s (bands at 150 k-points) on 4 vCPUs (AMD EPYC).", "r²SCAN+SOC single point with band energies, 3 runs (4 atoms, 196 k-points): from 7 s (bands at 3 k-points) to 23 s (bands at 48 k-points) on 4 vCPUs, summing to 40 s.", "r²SCAN+SOC single point with band energies (4 atoms, 196 k-points, bands at 81 k-points): 6 s on 16 vCPUs (AMD EPYC).", "BoltzTraP2, band interpolation and Boltzmann transport (4 atoms, 3 bands, 150 irreducible k-points): 10 s on 4 vCPUs (Intel Xeon).", "BoltzTraP2, band interpolation and search for valleys (4 atoms, 3 bands, 150 irreducible k-points): 9 s on 4 vCPUs (Intel Xeon).", "Together these used 6.5 vCPU-minutes."]}}